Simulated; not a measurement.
{"formula": "LiSr2InBr6", "space_group": "R3", "property": "Bader charges", "method": {"name": "r²SCAN+rVV10, with Bader's analysis of the density", "program": "our DFT code", "known_error": "In our tests on over 100 crystals, our DFT code's and VASP's mean charges of an element differed by 0.01 e in the median, and by about 0.3 e at most, in perchlorates, where our DFT code's match a calculation with all the electrons."}, "notes": ["A Bader charge is not an oxidation state: in a salt it's usually smaller, and in an alloy it also counts how the atoms share the space.", "Our own script averages the atoms' charges, and gives any maximum of the density on a bond between two like atoms of a non-metal or metalloid to those atoms.", "The remaining notes are on the crystal's structure and ground state.", "The gap of a halide in r²SCAN+rVV10 is typically 25 to 35% too narrow, by our tests."], "structure": {"cell": {"a": 7.565, "c": 20.488}, "sites": [["Li", "3a", 0, 0, 0], ["Sr", "3a", 0, 0, 0.1948], ["Sr", "3a", 0, 0, 0.6811], ["In", "3a", 0, 0, 0.4865], ["Br", "9b", 0.0258, 0.3497, 0.5983], ["Br", "9b", 0.0555, 0.6891, 0.7563]], "relaxed_in": "r²SCAN+rVV10", "starting_structure": "a calculated one from the Alexandria database"}, "values": {"mean_charges_e": {"Li": 0.92, "Sr": 1.6, "In": 0.71, "Br": -0.8}, "mean_basin_volumes_Å3": {"Li": 4.1, "Sr": 19.8, "In": 31.3, "Br": 43.1}}, "ground_state": {"method": "r²SCAN+rVV10", "program": "our DFT code", "energy_above_hull_meV_per_atom": 81, "magnetic_order": "none"}, "run_times": {"this_property": ["Our DFT code, r²SCAN+rVV10 single point with Bader charges (10 atoms, 5×5×5 k-mesh): 73 s on 4 vCPUs (Intel Xeon)."]}}